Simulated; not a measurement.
{"formula": "PdHg", "space_group": "P4/mmm", "property": "electric field gradients and quadrupole couplings", "method": {"name": "r²SCAN", "program": "our DFT code", "known_error": "These runs use's own PAW data, which differ from the ground state's."}, "notes": ["The gradients are for atoms at rest. Vzz is the tensor's principal value of largest size. A coupling is the size of eQVzz/h, for the isotope's tabulated quadrupole moment Q (Stone, IAEA, INDC(NDS)-0833, 2021).", "Spin–orbit coupling is left out, which can move the gradients at and beside Hg. In our tests it moved some heavy elements' by next to nothing, and Bi's in Bi₂Se₃ by over half.", "We haven't compared a gradient at Hg with measurement, so the known error doesn't cover it."], "caution": "Some of these results are doubtful; see the notes after them.", "values": {"sites": {"Pd": {"Vzz_1e21_V_per_m2": 2.95, "asymmetry": 0.0, "isotope": "105Pd", "quadrupole_coupling_size_MHz": 47.1, "highest_NQR_line_MHz": 14.1}, "Hg": {"Vzz_1e21_V_per_m2": -9.77, "asymmetry": 0.0, "Vzz_axis": "along c", "isotope": "201Hg", "quadrupole_coupling_size_MHz": 91.4, "highest_NQR_line_MHz": 45.7}}}, "structure": {"cell": {"a": 3.049, "c": 3.763}, "sites": [["Pd", "1a", 0, 0, 0], ["Hg", "1d", 0.5, 0.5, 0.5]], "relaxed_in": "r²SCAN", "starting_structure": "a measured one from the Crystallography Open Database"}, "ground_state": {"method": "r²SCAN", "program": "our DFT code", "energy_above_hull_meV_per_atom": 0, "magnetic_order": "none"}, "notes_on_the_results": {"notes": ["The gradient at Pd is what is left of large parts that cancel. In our repeats of gradients over 0.3 × 10²¹ V/m² that passed our other checks, our DFT code's and VASP's sizes differed by over a quarter at 3 of 36 sites of Pd.", "At Pd, a coarser mesh of k-points may change the gradient by up to a quarter, or by 0.04 × 10²¹ V/m² where it is small."]}, "run_times": {"this_property": ["Our DFT code, r²SCAN single point with electric field gradients (2 atoms, 28,392 k-points): 89 s on 4 vCPUs (Intel Xeon).", "Our DFT code, r²SCAN single point with electric field gradients on a coarser k-mesh as a check (2 atoms, 10,830 k-points): 31 s on 4 vCPUs (Intel Xeon).", "Together these used 8.0 vCPU-minutes."]}}